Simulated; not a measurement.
{"formula": "CuScS2", "space_group": "P3m1", "property": "surface energy and band edges", "of": {"face": "(1 0 -1 2)", "terminations": ["S, with Cu at 0.12 Å beneath it as cut", "S, with Sc at 0.25 Å beneath it as cut"]}, "method": {"name": "r²SCAN on a slab, with HSE06 for the band edges that are marked so", "program": "dft", "known_error": "In our tests on ten faces, ionisation energies were on average 0.4 eV off in HSE06 and 0.8 in r²SCAN, and up to 1.1 and 1.7 too low (MgO), and seven faces' affinities 0.3 and 0.4 eV off on average, and up to 0.9 and 1.2; the surface energy is untested."}, "notes": ["The slab's two sides differ, so its energy and stress are their means, and any pair of numbers is in the order of the terminations.", "The slab is bare and stoichiometric. A learned potential (PET-OMat) chose its cut and starting positions, from which r²SCAN relaxed it, with its middle held. A reconstruction may have been missed.", "The remaining notes are on the crystal's structure and ground state.", "r²SCAN puts Cu's and Ag's filled d levels too high, so such a compound's gap is typically 0.6 to 1.1 eV too narrow, and can close."], "values": {"mean_surface_energy_J_per_m2": 0.55, "ionisation_energy_eV": [4.99, 5.09], "electron_affinity_eV": [3.9, 4.0], "ionisation_energy_hse06_eV": [5.56, 5.54], "electron_affinity_hse06_eV": [3.67, 3.65], "mean_tensile_surface_stress_averaged_over_directions_N_per_m": 0.3, "outer_atoms_move_out_from_slab_middle_A": [{"S": 0.04}, {"S": 0.01}]}, "structure": {"cell": {"a": 3.735, "c": 5.997}, "sites": [["Cu", "1a", 0, 0, 0], ["Sc", "1b", "1/3", "2/3", 0.3989], ["S", "1a", 0, 0, 0.6232], ["S", "1c", "2/3", "1/3", 0.1401]], "relaxed_in": "r²SCAN", "starting_structure": "a measured one from the Crystallography Open Database", "slab": {"atoms": 40, "thickness_A": 22.0, "surface_cell": {"a": 3.73, "b": 8.82, "gamma": 90.0}}}, "ground_state": {"method": "r²SCAN", "program": "dft", "energy_above_hull_meV_per_atom": 0, "magnetic_order": "none"}, "notes_on_the_results": {"notes": ["The cut breaks 6.1 Cu–S (2.26 to 2.31 Å) and 6.1 Sc–S (2.54 to 2.66 Å) bonds per nm², besides 6.1 Cu–Sc (3.22 Å) contacts, for the two new faces together."]}, "run_times": {"this_property": ["The learned potential PET-OMat, first guess at the structure, which DFT may not use (4 atoms): 6 s on 4 vCPUs (Intel Xeon).", "The learned potential PET-OMat, screening and relaxations of candidate slabs, 5 runs (at most 128 atoms): from 20 s (1 face) to 1.7 min (12 faces) on 16 vCPUs, summing to 4.5 min.", "r²SCAN single point, 14 runs: from 6 s (4 atoms, 180 k-points) to 78 s (4 atoms, 3,150 k-points) on 4 vCPUs, summing to 6.7 min.", "r²SCAN single point, 15 runs: from 18 s (16 atoms, 225 k-points, cell with vacuum) to 3.5 min (80 atoms, 45 k-points, cell with vacuum) on 16 vCPUs (AMD EPYC), summing to 16 min.", "r²SCAN relaxation in a fixed cell (28 atoms, 10 k-points, cell with vacuum, 4 steps): 74 s on 4 vCPUs (Intel Xeon Platinum 8488C).", "r²SCAN relaxation in a fixed cell, 3 runs (cell with vacuum): from 31 s (40 atoms, 10 k-points, 5 steps) to 1.8 min (80 atoms, 6 k-points, 7 steps) on 16 vCPUs (AMD EPYC), summing to 3.4 min.", "r²SCAN single point with band energies, 2 runs (cell with vacuum): 71 s (40 atoms, 18 k-points, bands at 26 k-points) and 3.1 min (80 atoms, 16 k-points, bands at 15 k-points) on 16 vCPUs (AMD EPYC).", "r²SCAN single point with band energies, 2 runs (4 atoms, bands at 1 k-point): 4 s (144 k-points) and 5 s (243 k-points) on 4 vCPUs (AMD EPYC).", "HSE06 single point with band energies (4 atoms, 243 k-points, bands at 2 k-points): 21 s on 16 vCPUs (Intel Xeon).", "HSE06 single point, 2 runs (cell with vacuum): 8.3 min (28 atoms, 8 k-points) and 77 min (56 atoms, 5 k-points) on 16 vCPUs (AMD EPYC).", "Together these used 31 vCPU-hours.", "These runs were for 6 cuts of its faces together."]}}